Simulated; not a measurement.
{"formula": "Tl3AsS4", "space_group": "Pnma", "property": "relaxed structure and ground state", "method": {"name": "optB86b-vdW", "program": "VASP 6.6.1", "in_general": "The crystal is relaxed with density functional theory in VASP, a plane-wave PAW code, using optB86b-vdW, a nonlocal van der Waals functional, with spin. DFT starts from a learned potential's guess (PET-MAD or PET-OMat) where that lies near the starting structure, and from the starting structure too where the guess goes far. A few collinear magnetic orders are tried wherever a moment survives, and the relaxation keeps the starting symmetry unless such an order lowers it. All this is at 0 K, for perfectly ordered crystals, without zero-point energy, spin–orbit coupling or a Hubbard U. VASP gives the energies, forces and stresses, and our own optimiser moves the atoms and the cell, with the stress corrected for the finite cutoff.", "caveats": ["Spin–orbit coupling, which is left out, may narrow this gap. In our tests on 202 insulators with thallium, pooled over methods from PBE and r²SCAN to hybrids and G₀W₀, it took 0.15 eV off the gap in the median, and up to 1.0."]}, "values": {"volume_Å3_per_atom": 27.45, "density_g_per_cm3": 6.17, "formation_energy_eV_per_atom": -0.318, "band_gap_eV": 1.33, "least_direct_gap_eV": 1.38, "magnetic_order": "none"}, "structure": {"cell": {"a": 8.906, "b": 10.811, "c": 9.123}, "sites": [["Tl", "4c", 0.1143, 0.25, 0.1082], ["Tl", "8d", 0.0635, 0.5492, 0.3056], ["As", "4c", 0.2198, 0.25, 0.5261], ["S", "4c", 0.1918, 0.25, 0.7674], ["S", "4c", 0.4939, 0.25, 0.0709], ["S", "8d", 0.1542, 0.5838, 0.965]], "relaxed_in": "optB86b-vdW", "starting_structure": "a measured one from the Crystallography Open Database", "before_relaxation": {"space_group": "Pnma", "cell": {"a": 8.894, "b": 10.855, "c": 9.079}, "sites": [["Tl", "4c", 0.1163, 0.25, 0.1094], ["Tl", "8d", 0.0612, 0.5494, 0.3042], ["As", "4c", 0.2193, 0.25, 0.5256], ["S", "4c", 0.194, 0.25, 0.7662], ["S", "4c", 0.496, 0.25, 0.068], ["S", "8d", 0.1557, 0.5869, 0.9646]]}}, "measured": ["Measured at an unlisted temperature: a = 8.894 Å, b = 10.855 Å and c = 9.079 Å (Wilson et al., American Mineralogist 78, 1096, 1993; COD 9001566). The relaxed volume is 0.2% larger. In the measured cell, the relaxed fractional coordinates put every atom within 0.04 Å of its measured place."], "notes_on_the_results": {"notes": ["Relaxed Tl₃AsS₄: space group Pnma, 32 atoms in the primitive cell, 27.45 Å³ per atom, 6.17 g/cm³", "Neighbours: Tl1 has 5 S at 3.06 to 3.40 Å and 2 Tl at 3.73 Å [2 more S at 3.85 Å]. Tl2 has 7 S at 3.10 to 3.48 Å and 1 Tl at 3.73 Å. As has 4 S (2 at 2.19, 1 at 2.20 and 1 at 2.22 Å) [AsS₄ tetrahedron]. S1 has 1 As at 2.22 Å and 5 Tl (2 at 3.10, 1 at 3.19 and 2 at 3.21 Å). S2 has 1 As at 2.20 Å and 6 Tl at 3.12 to 3.48 Å. S3 has 1 As at 2.19 Å and 4 Tl at 3.06 to 3.45 Å. The shortest Tl–As distance is 3.67 Å.", "Formation energy: −0.318 eV per atom, from hcp Tl (space group P6_3/mmc), grey As (space group R-3m) and orthorhombic S₈ (space group Fddd).", "Magnetism: no moments survive from a start with parallel spins.", "Band gap (optB86b-vdW): 1.33 eV, indirect, from the zone-boundary point k = (0, 0, 0.5) to a point near k = (0.22, 0, 0). The least direct gap is 1.38 eV, at a point near k = (0, 0, 0.22). Spin–orbit coupling, which is left out, may narrow this gap. In our tests on 202 insulators with thallium, pooled over methods from PBE and r²SCAN to hybrids and G₀W₀, it took 0.15 eV off the gap in the median, and up to 1.0. Here k is in the reciprocal axes of the conventional cell."]}, "run_times": {"this_calculation": ["The learned potential PET-MAD, first guess at the structure, which DFT may not use (32 atoms): 12 s on 4 vCPUs (Intel Xeon).", "VASP, optB86b-vdW single point (32 atoms, 8 k-points, spin-polarised, light settings): 4.0 min on 32 vCPUs (AMD EPYC).", "The learned potential PET-OMat, finite-difference Hessian to precondition DFT's relaxation, 2 runs (32 atoms): 9 to 22 s each on 4 vCPUs (AMD EPYC).", "VASP, optB86b-vdW relaxation, 2 runs (32 atoms): 12 min (8 k-points, 5 steps) and 16 min (36 k-points, 3 steps) on 32 vCPUs (AMD EPYC).", "VASP, optB86b-vdW single point with band energies (32 atoms, 3×3×3 k-mesh, bands at 106 k-points): 49 min on 32 vCPUs (AMD EPYC).", "Together these used 43 vCPU-hours."]}}